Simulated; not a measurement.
{"subject": "Diffusion of one Au adatom on Mo(110)", "series": ["Adatoms on Mo(110), in which the adatom changes", "Au adatoms on metals' bcc (110) faces, in which the substrate's metal changes"], "substrate": "The cell has Mo₆₄ and one adatom, in 10.89 × 10.89 Å at 109°, and is 22.2 Å high. It was cut from the bcc crystal (a = 3.143 Å in r²SCAN+rVV10), with close-packed rows along x, and its lowest 32 atoms are held. The clean slab was relaxed in each semilocal method, also from one random shake, which found nothing lower by over 0.02 eV. No other reconstruction was tried, whatever the real face does.", "method": {"r²SCAN+rVV10": "Plane-wave PAW in the DFT code, with a cutoff of 450 eV (the middle of a smooth one), 3 × 3 k-points centred on Γ, Gaussian smearing of 0.15 eV extrapolated to zero, and a dipole correction. Sites and saddles were run without spin, unless a test of each found a lower magnetic state. Each site and saddle is converged to 0.03 eV/Å on DFT's own forces, and each saddle's DFT curvature along its path is negative or nearly zero, unless a doubt says otherwise. Forces had an SCF tolerance of 1e-6 eV an atom, which is looser than the default. Each energy had the default, and the program's search for lower electronic states.", "PBEsol": "Converged in the same way at its own lattice constant (-0.4%), with a cutoff of 420 eV. Its points began at r²SCAN+rVV10's, and it had no search of its own for other sites or paths.", "RPBE": "Converged in the same way at its own lattice constant (+1.0%), with a cutoff of 420 eV. Its points began at r²SCAN+rVV10's, and it had no search of its own for other sites or paths.", "search": "The learned potential PET-MAD-S v1.6.0 and then PET-OMat-S v1.0.0, corrected to this case's 9 r²SCAN+rVV10 points, proposed the structures. From 6 unlike places it found 1 site and traced 3 paths between sites, and 3 exchanges with one surface atom, of which DFT followed the lowest if it came within about 0.6 eV of the hops. Every energy here is DFT's, but which sites a saddle joins, and the stability of each point in other directions, rest on that corrected potential. An exchange that DFT didn't follow can still end far below the adatom's lowest site.", "left_out": "The energies have no zero-point or thermal part, and no spin–orbit coupling. The cell is neutral, and the surface has no defects but those named."}, "known_errors": ["Against 87 measured barriers on flat faces, mostly of metals, r²SCAN+rVV10's median error is 26% (0.08 eV), more often too high than too low, which misses our mark of 20%. Between cases that share an adatom or a substrate and differ by over 0.1 eV, it has the right order in 169 of 186 pairs, with a mean error of 47% of the mean difference. The measurements have errors too, and those of different laboratories sometimes differ severalfold. On the 67 that all three have, the median errors are 25% in r²SCAN+rVV10, 26% in PBEsol and 19% in RPBE.", "Against 26 measured adsorption energies of metal atoms, nearly all on metals, r²SCAN+rVV10's median error is 26% (0.53 eV; always guessing the measured median gives 15%), and it binds too strongly in 21. That misses our mark of 10%.", "A harder search from other starts, begun on another potential, was made for 24 random cases of this sort. It changed none of 31 barriers by over 0.03 eV, and 2 more had a value in only one of the searches. Rearranged structures are only met by chance, and it met one over 0.1 eV below the usual search's lowest in 1 of those cases. In one its lowest site was 1.6 eV (20%) higher.", "In 15 random cases on flat metals, two more layers with a finer k-mesh and more vacuum changed barriers by a mean of 0.01 eV (2% of their mean size) and at most 0.03 eV, and adsorption energies by a mean of 0.04 eV (1% or less of their mean size) and at most 0.14 eV. In 1 case the larger cell gave no barrier. In one more the two cells' lowest sites were unlike structures, 2.8 eV apart.", "In 11 random cases on flat metals, a wider cell changed barriers by a mean of 0.01 eV (3% of their mean size) and at most 0.07 eV, and adsorption energies by a mean of 0.04 eV (1% of their mean size) and at most 0.11 eV. In one more the two cells' lowest sites were unlike structures, 1.1 eV apart."], "meanings": "An adsorption energy is from the clean slab and the free atom, and is negative where the atom binds. A barrier for hopping is the highest saddle on the lowest route that was found from the adatom's lowest site to a copy of it, less that site's energy. A structure counts as rearranged, and not as a site, if an atom of the slab has left its place, or if the adatom lies over 2 Å below where it would touch the slab from above (by covalent radii).", "energies_eV": {"barrier for hopping, in the easiest direction": {"r²SCAN+rVV10": 0.236, "PBEsol": 0.236, "RPBE": 0.168}, "adsorption energy": {"r²SCAN+rVV10": -4.145, "PBEsol": -4.071, "RPBE": -3.146}}, "agreement_between_methods": ["The barrier for hopping spans 0.068 eV among these 3 methods, or 32% of their mean size.", "The adsorption energy spans 0.999 eV among these 3 methods, or 26% of their mean size.", "They agree on the sign of each energy that more than one of them gives."], "rates_per_second": {"about": "At 25, 100, 250 and 400 °C, for crossing one copy of that saddle from the site that its barrier counts from, by transition-state theory with no tunnelling or recrossing. Every method takes r²SCAN+rVV10's prefactors, which treat the adatom alone, on a held slab, as a quantum harmonic oscillator. The prefactors haven't been checked against measurements, and an error of 0.1 eV in a barrier changes a rate 49-fold at 25 °C and 5.6-fold at 400 °C.", "hopping, in the easiest direction": {"prefactor": "6.6e11, 6.6e11, 6.6e11, 6.6e11 (from vibrations of 0.7, 1.9 and 3.4 THz at the site, and 1.9 and 3.5 THz across the saddle)", "note": "The barrier is under 3 kT from 400 °C in RPBE. The motion is then no longer by separate hops, and the rate is only a scale.", "r²SCAN+rVV10": "6.7e7, 4.3e8, 3.5e9, 1.1e10", "PBEsol": "6.7e7, 4.3e8, 3.5e9, 1.1e10", "RPBE": "9.5e8, 3.5e9, 1.6e10, 3.6e10", "fastest_over_slowest": "14, 8.3, 4.5, 3.2"}}, "routes_in_r²SCAN+rVV10": {"barrier for hopping, in the easiest direction": "Routes of this height span the whole plane. On the corrected potential one of them has 2 moves, of 0.5 and 2.3 Å, and advances by (0.9, -2.6) Å."}, "sites_and_saddles_in_r²SCAN+rVV10": {"lowest site": {"place": "0.3 Å from a long bridge (the lattice's own site)", "nearest_neighbours_A": "2 Mo at 2.68, 1 Mo at 2.86", "height_over_the_clean_slab's_outermost_atom_A": 2.1, "most_displaced_atom_of_the_slab": "Mo, by 0.07 Å", "adatom's_Bader_charge_e": -0.57, "adatom's_Hirshfeld_moment_muB": 0.0, "change_in_the_work_function_eV": -0.13, "atoms_around_the_adatom_A": "Au 0.00 0.00 0.00; Mo -0.72 -1.49 -2.10; Mo 1.17 1.18 -2.10; Mo -1.62 1.15 -2.05; Mo 2.02 -1.43 -2.05; Mo 0.21 -0.15 -4.22; Mo -3.43 -1.44 -2.10; Mo 0.21 3.71 -2.10"}, "saddle of the hop": {"energy_over_the_lowest_site_eV": 0.236, "place": "a short bridge", "nearest_neighbours_A": "2 Mo at 2.63", "height_over_the_clean_slab's_outermost_atom_A": 2.2, "most_displaced_atom_of_the_slab": "Mo, by 0.08 Å", "adatom's_Bader_charge_e": -0.54, "adatom's_Hirshfeld_moment_muB": 0.0, "change_in_the_work_function_eV": -0.14, "adatom's_rough_share_of_the_motion_along_the_path": 0.98, "atoms_around_the_adatom_A": "Au 0.00 0.00 0.00; Mo 0.50 -1.35 -2.20; Mo -0.50 1.35 -2.20; Mo -2.27 -1.27 -2.19; Mo 2.27 1.27 -2.19; Mo 3.19 -1.28 -2.19; Mo -3.19 1.28 -2.19"}}, "clean_surface": {"work_function_eV": {"r²SCAN+rVV10": 4.75, "PBEsol": 4.72, "RPBE": 4.43}, "top_layer's_d_band_centre_from_the_Fermi_level_eV": {"r²SCAN+rVV10": {"Mo": -0.22}}}, "free_atom": {"moment_muB": {"r²SCAN+rVV10": 1.0, "PBEsol": 1.0, "RPBE": 1.0}}, "run_times": ["r²SCAN+rVV10 relaxation of a bulk metal in the DFT code (1 atoms): 9 s on 8 vCPUs (AMD EPYC).", "r²SCAN+rVV10 relaxation of a clean slab (64 atoms): 388 s on 16 vCPUs (AMD EPYC).", "search for sites and paths on the learned potential PET-MAD-S v1.6.0 (65 atoms): 83 s on 8 vCPUs (Intel Xeon).", "r²SCAN+rVV10 single points that steer the search in the DFT code, 2 runs (65 atoms): 85 to 163 s each on 16 vCPUs (Intel Xeon).", "search for sites and paths on the learned potential PET-OMat-S v1.0.0, corrected to the DFT points so far, 3 runs (65 atoms): 105 to 190 s each on 8 vCPUs (AMD EPYC, Intel Xeon).", "r²SCAN+rVV10 points that settle a minimum, and its search for lower states, in the DFT code (65 atoms): 429 s on 16 vCPUs (AMD EPYC).", "r²SCAN+rVV10 points that settle a saddle, and its search for lower states, in the DFT code (65 atoms): 536 s on 16 vCPUs (AMD EPYC).", "r²SCAN+rVV10 single point of a clean slab, with the search for lower states, in the DFT code (64 atoms): 391 s on 16 vCPUs (AMD EPYC).", "r²SCAN+rVV10 states of a free atom in the DFT code (1 atoms): 21 s on 8 vCPUs (AMD EPYC).", "r²SCAN+rVV10 single points for the adatom's vibrations in the DFT code, 2 runs (65 atoms): 237 to 324 s each on 16 vCPUs (AMD EPYC, Intel Xeon).", "PBEsol relaxation of a bulk metal in the DFT code (1 atoms): 7 s on 8 vCPUs (AMD EPYC).", "PBEsol relaxation of a clean slab, 2 runs (64 atoms): 19 to 195 s each on 16 vCPUs (AMD EPYC).", "PBEsol single point of a clean slab, with the search for lower states, in the DFT code (64 atoms): 199 s on 16 vCPUs (AMD EPYC).", "PBEsol states of a free atom in the DFT code (1 atoms): 10 s on 8 vCPUs (AMD EPYC).", "PBEsol points that settle a minimum, and its search for lower states, in the DFT code (65 atoms): 504 s on 16 vCPUs (Intel Xeon Platinum 8375C).", "PBEsol points that settle a saddle, and its search for lower states, in the DFT code (65 atoms): 321 s on 16 vCPUs (Intel Xeon).", "RPBE relaxation of a bulk metal in the DFT code (1 atoms): 7 s on 8 vCPUs (AMD EPYC).", "RPBE relaxation of a clean slab, 2 runs (64 atoms): 21 to 323 s each on 16 vCPUs (AMD EPYC).", "RPBE single point of a clean slab, with the search for lower states, in the DFT code (64 atoms): 215 s on 16 vCPUs (AMD EPYC).", "RPBE states of a free atom in the DFT code (1 atoms): 9 s on 8 vCPUs (AMD EPYC).", "RPBE points that settle a minimum, and its search for lower states, in the DFT code (65 atoms): 507 s on 16 vCPUs (Intel Xeon 6975P-C).", "RPBE points that settle a saddle, and its search for lower states, in the DFT code (65 atoms): 309 s on 16 vCPUs (AMD EPYC)."]}